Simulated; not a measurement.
{"formula": "NbVCo2Sn2", "space_group": "Pm", "property": "spin–orbit splittings at the band edges", "method": {"name": "r²SCAN with spin–orbit coupling", "program": "dft", "known_error": "In our tests on 11 semiconductors with no atom heavier than tellurium, r²SCAN's split-off energies were typically 5% under the measured ones (in Carrier and Wei, arXiv:cond-mat/0403409), while its gaps are usually too narrow, and its spin splittings have had only one test against measurement (Sakano et al., arXiv:1205.3005)."}, "notes": ["The bands, and so the gap, were made self-consistent with spin–orbit coupling, with no atom moved.", "Coordinates of k are in the reciprocal axes of the conventional cell.", "The remaining notes are on the crystal's structure and ground state.", "r²SCAN puts the magnetic metals Cr, Fe and Co too low in energy beside many of their compounds, so one that has been made can seem unstable, most of all where that element is among its competing phases.", "In an intermetallic compound, boride, carbide or silicide of a transition metal, the gap in r²SCAN can be too wide as well as too narrow."], "structure": {"cell": {"a": 8.271, "b": 4.14, "c": 12.409, "beta": 109.46}, "sites": [["Nb", "1a", 0, 0, 0], ["Nb", "1a", 0.2497, 0, 0.4989], ["Nb", "1a", 0.5015, 0, 0.0016], ["Nb", "1b", 0.1246, 0.5, 0.7487], ["V", "1a", 0.7507, 0, 0.5007], ["V", "1b", 0.376, 0.5, 0.2518], ["V", "1b", 0.6264, 0.5, 0.7509], ["V", "1b", 0.8758, 0.5, 0.2502], ["Co", "1a", 0.0577, 0, 0.6221], ["Co", "1a", 0.3161, 0, 0.1291], ["Co", "1a", 0.5656, 0, 0.6245], ["Co", "1a", 0.814, 0, 0.1296], ["Co", "1b", 0.1879, 0.5, 0.3724], ["Co", "1b", 0.441, 0.5, 0.8738], ["Co", "1b", 0.686, 0.5, 0.375], ["Co", "1b", 0.9334, 0.5, 0.8737], ["Sn", "1a", 0.1256, 0, 0.25], ["Sn", "1a", 0.3802, 0, 0.7489], ["Sn", "1a", 0.6275, 0, 0.2549], ["Sn", "1a", 0.8694, 0, 0.7475], ["Sn", "1b", 0.252, 0.5, 0.0032], ["Sn", "1b", 0.5055, 0.5, 0.5006], ["Sn", "1b", 0.7515, 0.5, 0.0026], ["Sn", "1b", 0.9931, 0.5, 0.4954]], "relaxed_in": "r²SCAN", "starting_structure": "a calculated one from the Open Quantum Materials Database"}, "values": {"r²SCAN_gap_without_the_coupling_eV": 0.88, "r²SCAN_gap_with_the_coupling_eV": 0.88, "valence_top_at": "zone-boundary point k = (0, 0.5, 0)", "conduction_bottom_at": "zone-boundary point k = (0, 0.5, 0.5)", "valence_spin_splitting_meV": 0, "valence_spin_splitting_coefficient_α_eV_Å": 0.05, "conduction_spin_splitting_meV": 0, "conduction_spin_splitting_coefficient_α_eV_Å": "under 0.05"}, "ground_state": {"method": "r²SCAN", "program": "dft", "energy_above_hull_meV_per_atom": 17, "magnetic_order": "none"}, "notes_on_the_results": {"notes": ["Without the coupling, neither edge is a threefold level that lies clear of the other bands, so no split-off energy is given.", "Spins at the valence edge: the band's two branches lie within 1 meV of each other. Near the zone-boundary point k = (0, 0.5, 0) they part by 2αk, with a linear coefficient α of 0.05 eV Å along [1 0 0] and next to nothing across it. The spins keep mostly to one axis, along [0 1 0]. Their component along it makes up 95% of their squared length, with each direction of k weighted by its splitting squared. Rashba's pattern makes up 72% of the spins' squared length, with the same weights.", "Spins at the conduction edge: the band's two branches lie within 1 meV of each other. Near the zone-boundary point k = (0, 0.5, 0.5) they have no splitting that is linear in k, or one with a coefficient under 0.05 eV Å. The fit gives about 0.007, which is too small to be resolved here."]}, "run_times": {"this_property": ["r²SCAN+SOC single point with band energies (24 atoms, 48 k-points, with a search for the band edges over many further k-points): 5.5 min on 16 vCPUs (Intel Xeon)."]}}